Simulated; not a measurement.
{"conductor": "CoSi (B20)", "space_group": "P2_13 (198)", "shape": "a free-standing wire along [110]", "atoms_in_the_bare_cut's_repeat": "Co57Si57", "nominal_diameter_nm_at_r²SCAN's_lattice": 1.57, "series": ["The wires of CoSi (B20) along [110]"], "about": "The ballistic conductance counts the channels that are open along the current, with the atoms at rest. It's the most that this perfect periodic structure could pass, with ideal contacts, and isn't a resistivity: a real line conducts far less once it's longer than a mean free path, and roughness can scatter its surface's states most.", "method": "Plane-wave PAW DFT in VASP, in r²SCAN and PBEsol, at 450 eV, with the datasets Si and Co, about 11 Å of vacuum and no dipole correction. The structure is r²SCAN's, and in PBEsol it's scaled evenly to that method's own bulk volume, without being relaxed again. The self-consistent run, which gives the work function, has a Gaussian smearing of 0.06 eV, and k-points that span 60 Å or more. In its fixed potential we took the bands and their slopes at 13 k-points in r²SCAN. Our own script then continued each level linearly across its cell of that mesh, found the chemical potential at 300 K, and averaged the number of open channels over the electrons' energies. The bulk's values are calculated likewise, along the same direction. The nominal diameter and cross-section are those of a cylinder that holds the conductor's atoms at the bulk's mean volume for an atom. The excess energy is at 0 K, over as much of the bulk crystal as its atoms make. 1 fΩ m² is 10⁻¹⁵ Ω m², and one quantum is 77.5 µS.", "structure_found_by": "Of the round cuts of about this diameter through the crystal, we took the one that breaks the fewest bonds for its girth and keeps near the formula, by a count of bonds and not by DFT. It keeps r²SCAN's bulk lattice along its axis, in the shortest repeat. PBEsol relaxed all its atoms, both as cut and from a shaken start with no symmetry. The shaken one ended no lower, to within 26 meV, so r²SCAN then relaxed the other. Longer repeats and other packings weren't searched, so it needn't be the lowest form, and a real wire might reconstruct or break up. r²SCAN's relaxation has 0.1 eV of smearing, and k-points that span 40 Å or more. With those it also tried a start with parallel moments and one with mixed signs. The cell is 2.241 eV lower with moments, so it was relaxed again with them, and the other methods start from those. Each method's final run also started from larger moments, whose state is taken, with no further relaxation, if it's over 3 meV lower. Another magnetic order may be lower still.", "tests": "Our sums gave free electrons' exact conductance within 1% in one, two and three dimensions, but they can miscount at a node or a small gap, usually upwards, unless the mesh there is very fine. Several metals' bulk conductances are within about 1% of those that a second code, our DFT code, gave by another method, and CoSi's and CuAl2's within 3%. A finer mesh moved most tested bulks' by at most about 1%. In six wires, of Cu, Ru, Mo, NiAl, CoSi and NbAs, a cutoff of 600 eV, 5 Å more vacuum or denser k-points in the self-consistent run moved r²SCAN's conductance by at most 1.3%, its excess energy by 0.2% and its work function by 0.09 eV (2%). Two other settings matter more. ", "lab_check": "The conductance hasn't been checked against measurements. The work functions missed our check, on 24 clean faces of ten elements, in films of 1.5 nm or more, against Derry, Kern and Worth's recommended values (as arXiv:1902.07811 quotes them). On average r²SCAN's were 0.28 eV (5.9%) off, PBEsol's 0.20 eV (4.2%) and RPBE's 0.41 eV (8.7%), mostly too low, where our mark was 5%. Their changes between faces were 38 to 43% off, against a mark of 35%, though about 89% had the right sign.", "doubts": ["Some of these results are doubtful; see the notes after them."], "results": {"r²SCAN": {"ballistic_conductance_along": {"[110]": {"in_quanta_of_2e2_over_h": 1.99, "per_area_of_the_cross_section_per_fOhm_m2": 0.0795, "the_bulk's_per_fOhm_m2": 0.0659, "over_the_bulk's": 1.21, "quanta_with_the_chemical_potential_shifted_by_eV": {"-0.2": 1.87, "-0.1": 1.73, "+0.1": 3.38, "+0.2": 3.77}, "percent_in_the_up_spin": 54, "conductivity_over_the_bulk's_if_all_states_had_one_lifetime": 0.841}}, "density_of_states_at_the_chemical_potential_per_eV_and_atom_of_the_conductor": 0.241, "the_bulk's_density_of_states": 0.141, "work_function_eV": 4.56, "excess_energy_eV_per_atom": 0.4, "excess_energy_per_nominal_surface_J_m2": 2.39, "moments_in_the_atoms'_spheres_muB": {"least": -0.5, "most": 1.49, "sum": 17.19}, "another_state_of_the_spins": {"from": "larger starting moments", "the_cell's_energy_over_the_state_above_eV": 0.0, "moments_muB": {"least": -0.5, "most": 1.49, "sum": 17.06}}}, "PBEsol": {"lengths_scaled_by": 1.0007, "ballistic_conductance_along": {"[110]": {"in_quanta_of_2e2_over_h": 2.24, "per_area_of_the_cross_section_per_fOhm_m2": 0.0895, "the_bulk's_per_fOhm_m2": 0.0761, "over_the_bulk's": 1.18, "percent_in_the_up_spin": 48, "conductivity_over_the_bulk's_if_all_states_had_one_lifetime": 0.402}}, "density_of_states_at_the_chemical_potential_per_eV_and_atom_of_the_conductor": 0.515, "the_bulk's_density_of_states": 0.159, "work_function_eV": 4.69, "excess_energy_eV_per_atom": 0.451, "excess_energy_per_nominal_surface_J_m2": 2.69, "moments_in_the_atoms'_spheres_muB": {"least": -0.24, "most": 1.21, "sum": 7.35}}, "RPBE": {"no_result": "A run in RPBE gave no result, as it passed its time limit."}}, "agreement_on_the_conductance_per_area": {"[110]": {"range_across_methods_as_percent_of_their_mean": 12, "it_is": "above the bulk's in every method"}}, "inside_the_wire": {"about": "In r²SCAN. The shares of the conductance along [110] weigh each state by its projections on the atoms' spheres, which favour d orbitals.", "a_bond_joins_atoms_of_the_ideal_cut_within_A": 2.75, "percent_of_the_bulk's_bonds_lost": 16, "mean_change_in_a_bond's_length_percent": -0.4, "widest_distance_across_between_nuclei_A": 15.0, "percent_of_atoms_that_lost_a_bond": 51, "percent_of_the_conductance_on_those": 55}, "structure_in_r²SCAN": {"repeat_A": [[6.199, 0.0, 0.0]], "currents'_directions": {"[110]": [1.0, 0.0, 0.0]}, "atoms_A": [["Co", 4.648, 7.111, 11.317], ["Co", 0.911, 6.469, 12.206], ["Si", 2.524, 8.011, 11.353], ["Si", 3.1, 5.507, 12.171], ["Si", 1.554, 5.894, 9.982], ["Si", 5.613, 4.928, 11.353], ["Co", 0.658, 8.015, 10.026], ["Si", 0.007, 8.594, 12.171], ["Si", 5.235, 6.474, 13.534], ["Co", 3.114, 7.382, 13.499], ["Si", 5.225, 6.485, 9.179], ["Co", 3.746, 4.927, 10.033], ["Co", 3.108, 7.366, 9.104], ["Si", 4.669, 8.966, 9.988], ["Co", 1.546, 4.028, 11.322], ["Co", 4.013, 9.558, 12.22], ["Si", 1.553, 5.897, 14.323], ["Co", -0.01, 4.284, 13.49], ["Co", 0.661, 8.022, 14.389], ["Co", -0.013, 4.321, 9.125], ["Co", 3.999, 3.363, 12.216], ["Co", 1.564, 10.175, 11.326], ["Co", 3.741, 4.903, 14.401], ["Si", 2.164, 9.594, 13.571], ["Co", 0.854, 6.455, 7.843], ["Si", 2.124, 9.56, 9.146], ["Si", 4.666, 8.994, 14.36], ["Si", 3.07, 5.514, 7.786], ["Si", 2.134, 3.332, 13.529], ["Si", 2.111, 3.37, 9.181], ["Si", -0.004, 8.612, 7.745], ["Si", 4.618, 2.787, 9.986], ["Co", 0.033, 10.454, 13.485], ["Co", 4.668, 7.107, 15.68], ["Co", -0.009, 10.439, 9.094], ["Si", 5.647, 11.115, 11.337], ["Si", -0.011, 2.419, 12.187], ["Co", 4.646, 7.11, 6.939], ["Si", 2.53, 8.014, 15.727], ["Co", 3.995, 9.54, 7.884], ["Co", 3.796, 11.08, 10.015], ["Si", 2.519, 8.019, 6.969], ["Si", 5.603, 4.916, 15.719], ["Si", 5.577, 4.91, 6.978], ["Co", 3.93, 3.375, 7.876], ["Si", 2.524, 1.838, 11.339], ["Si", 4.665, 2.813, 14.329], ["Si", 3.12, 11.642, 12.128], ["Co", 1.557, 4.055, 15.621], ["Co", 0.618, 1.918, 10.055], ["Co", 0.932, 6.439, 16.542], ["Co", 1.52, 4.066, 6.985], ["Si", 3.098, 5.508, 16.523], ["Co", 3.816, 11.145, 14.509], ["Si", 0.036, 8.539, 16.503], ["Co", 1.611, 10.313, 15.692], ["Si", 1.567, 11.989, 9.996], ["Si", -0.039, 2.444, 7.843], ["Co", 1.592, 10.188, 6.948], ["Co", 0.712, 1.82, 14.455], ["Co", 4.672, 0.89, 11.267], ["Si", 1.496, 5.807, 5.388], ["Co", 0.645, 7.91, 5.675], ["Co", 3.983, 9.531, 16.593], ["Co", 3.053, 1.044, 13.455], ["Co", 0.875, 12.675, 12.241], ["Co", 3.029, 1.14, 9.162], ["Co", 3.69, 4.826, 5.689], ["Si", 1.629, 12.124, 14.337], ["Si", 3.108, 11.734, 7.678], ["Si", 5.648, 11.044, 15.8], ["Co", 3.952, 3.357, 16.63], ["Si", 4.701, 8.832, 5.296], ["Si", 5.667, 11.162, 6.92], ["Si", 5.191, 12.687, 13.471], ["Si", 5.197, 12.76, 9.049], ["Co", 0.904, 0.356, 12.144], ["Co", 3.153, 7.359, 17.857], ["Si", 5.303, 6.407, 18.109], ["Si", 2.583, 1.756, 15.697], ["Co", 4.712, 13.252, 11.245], ["Si", 2.504, 1.698, 6.945], ["Si", 5.234, 6.357, 4.78], ["Co", 3.117, 7.286, 4.844], ["Si", -0.08, 2.387, 16.563], ["Si", 5.255, 0.275, 13.503], ["Si", 5.166, 0.287, 9.132], ["Co", 0.94, 12.572, 7.921], ["Co", -0.023, 4.288, 17.759], ["Si", 4.609, 2.722, 5.56], ["Co", -0.054, 4.253, 4.85], ["Si", 2.133, 9.521, 17.928], ["Co", 3.116, 13.414, 13.323], ["Si", 3.193, 11.744, 16.739], ["Si", 1.317, -0.266, 9.968], ["Si", 2.2, 9.411, 4.832], ["Co", 3.053, 13.408, 9.172], ["Co", 4.668, 1.047, 15.515], ["Co", 3.815, 10.855, 5.684], ["Co", 4.655, 1.024, 7.003], ["Si", 2.037, 3.46, 17.935], ["Co", 0.829, 0.357, 7.894], ["Si", 1.581, 5.815, 18.716], ["Si", 2.05, 3.361, 4.846], ["Si", 3.025, -0.581, 11.726], ["Co", 0.033, 10.261, 17.799], ["Si", 2.557, 14.141, 11.302], ["Co", 0.714, 7.913, 18.647], ["Co", 0.599, 1.896, 5.787], ["Co", 0.654, 14.011, 10.096], ["Co", 3.731, 4.863, 18.62], ["Si", 1.379, -0.398, 14.27], ["Co", 0.079, 10.347, 4.894], ["Si", 4.805, 8.755, 18.642]], "their_moments_muB": [-0.07, 0.02, -0.01, -0.01, 0.0, -0.01, -0.19, 0.0, 0.0, -0.06, 0.0, -0.13, 0.15, -0.02, -0.18, -0.05, 0.0, 0.05, 0.0, 0.22, -0.04, 0.07, 0.32, 0.0, 0.38, 0.0, 0.0, -0.02, 0.0, 0.0, -0.01, -0.01, 0.23, -0.38, -0.16, 0.0, 0.0, 0.57, 0.0, 0.44, 0.29, -0.01, -0.01, -0.02, 0.3, 0.0, -0.01, 0.0, 0.59, 0.21, 0.41, 0.55, -0.02, -0.37, 0.0, -0.28, -0.03, -0.03, -0.02, -0.11, 0.31, -0.01, 0.19, -0.4, -0.5, 0.73, 0.1, 0.43, -0.02, -0.02, -0.01, 0.89, -0.02, -0.04, -0.03, -0.04, -0.08, -0.25, -0.01, -0.01, 1.02, -0.04, -0.02, 0.78, -0.01, 0.0, -0.01, 0.98, 0.57, -0.02, 0.66, -0.03, 0.4, 0.02, 0.0, -0.06, 0.57, 0.2, 0.75, 0.91, -0.03, 1.12, -0.04, -0.02, 0.06, 0.47, -0.05, 0.5, 0.88, 1.49, 1.28, -0.01, 1.48, -0.04]}, "notes_on_the_results": {"doubts": ["It has moments in r²SCAN, unlike the bulk in these runs. r²SCAN tends to overestimate a metal's moments, so they may be too large or spurious.", "In r²SCAN the conductance changes by over half within 0.1 eV of the chemical potential, so a small error in the levels would move it much.", "In r²SCAN two starts ended in different states of the spins. "]}, "run_times": ["r²SCAN relaxation of a bulk crystal, in VASP, 2 runs (8 atoms): 38 to 70 s each on 16 vCPUs (AMD EPYC).", "r²SCAN bands of a bulk crystal, in VASP (8 atoms): 986 s on 32 vCPUs (Intel Xeon).", "PBEsol relaxation of a bulk crystal, in VASP, 2 runs (8 atoms): 15 to 37 s each on 16 vCPUs (AMD EPYC).", "PBEsol bands of a bulk crystal, in VASP (8 atoms): 560 s on 32 vCPUs (AMD EPYC).", "RPBE relaxation of a bulk crystal, in VASP, 2 runs (8 atoms): 25 to 71 s each on 16 vCPUs (AMD EPYC).", "RPBE bands of a bulk crystal, in VASP (8 atoms): 476 s on 32 vCPUs (Intel Xeon).", "PBEsol relaxation of a wire, in VASP, 2 runs (114 atoms): 17,243 to 19,094 s each on 32 vCPUs (AMD EPYC).", "r²SCAN relaxation of a wire, in VASP, 2 runs (114 atoms): 5,102 to 15,974 s each on 32 vCPUs (AMD EPYC).", "r²SCAN single point of a wire, in VASP, 3 runs (114 atoms): 13,765 to 21,735 s each on 32 vCPUs (AMD EPYC).", "relaxation in VASP, with no result as it passed its time limit: 43,204 s on 32 vCPUs (Intel Xeon).", "r²SCAN relaxation of a wire, in VASP, which ended unfinished, 2 runs (114 atoms): 16,926 to 38,134 s each on 32 vCPUs (AMD EPYC, Intel Xeon).", "r²SCAN bands of a wire, in VASP (114 atoms): 33,855 s on 32 vCPUs (Intel Xeon).", "r²SCAN single point of a bulk crystal, in VASP (8 atoms): 284 s on 16 vCPUs (Intel Xeon).", "PBEsol bands of a wire, in VASP (114 atoms): 18,186 s on 32 vCPUs (AMD EPYC).", "PBEsol single point of a wire, in VASP (114 atoms): 16,414 s on 32 vCPUs (Intel Xeon).", "PBEsol single point of a bulk crystal, in VASP (8 atoms): 122 s on 16 vCPUs (Intel Xeon).", "single point or bands in VASP, with no result as it passed its time limit, 2 runs: 60,004 s each on 32 vCPUs (Intel Xeon).", "RPBE single point of a wire, in VASP (114 atoms): 22,509 s on 32 vCPUs (Intel Xeon).", "RPBE single point of a bulk crystal, in VASP (8 atoms): 232 s on 16 vCPUs (AMD EPYC)."]}